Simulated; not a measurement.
{"formula": "Mn3Co8Si5", "space_group": "Pm-3m", "property": "Bader charges", "method": {"name": "r²SCAN, with Bader's analysis of the density", "program": "our DFT code", "known_error": "In our tests on over 100 crystals, our DFT code's and VASP's mean charges of an element differed by 0.01 e in the median, and by about 0.3 e at most, in perchlorates, where our DFT code's match a calculation with all the electrons."}, "notes": ["Sites are numbered by element in the order of the structure's list, and are given only where an element's atoms differ by 0.05 e or more.", "A Bader charge is not an oxidation state: in a salt it's usually smaller, and in an alloy it also counts how the atoms share the space.", "Our own script averages the atoms' charges, and gives any maximum of the density on a bond between two like atoms of a non-metal or metalloid to those atoms.", "Electrons between the atoms, as in an electride, count as an atom's unless the density has a maximum there.", "The remaining notes are on the crystal's structure and ground state.", "r²SCAN puts the magnetic metals Cr, Fe and Co too low in energy beside many of their compounds, so one that has been made can seem unstable, most of all where that element is among its competing phases.", "r²SCAN can give a metal moments that are too large, or that the real one lacks, and can choose the wrong order."], "structure": {"cell": {"a": 5.571}, "sites": [["Mn", "3c", 0, 0.5, 0.5], ["Co", "8g", 0.2446, 0.2446, 0.2446], ["Si", "1a", 0, 0, 0], ["Si", "1b", 0.5, 0.5, 0.5], ["Si", "3d", 0.5, 0, 0]], "relaxed_in": "r²SCAN", "starting_structure": "a calculated one, made by putting other elements into a structure from the Materials Project or the Crystallography Open Database and relaxing it with the learned potential PET-OMat"}, "values": {"mean_charges_e": {"Mn": 0.64, "Co": -0.42, "Si": 0.28}, "charges_of_unlike_sites_e": {"Si1": 0.57, "Si2": 0.02, "Si3": 0.28}, "mean_basin_volumes_Å3": {"Mn": 9.5, "Co": 11.2, "Si": 11.0}}, "ground_state": {"method": "r²SCAN", "program": "our DFT code", "energy_above_hull_meV_per_atom": 5, "magnetic_order": "ferromagnetic"}, "run_times": {"this_property": ["Our DFT code, r²SCAN single point with Bader charges (16 atoms, 500 k-points, spin-polarised): 46 s on 4 vCPUs (AMD EPYC)."]}}